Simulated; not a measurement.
{"formula": "YAuSnSe3", "space_group": "Pnma", "property": "Mössbauer parameters", "of": {"nucleus": "197Au"}, "method": {"name": "r²SCAN+rVV10", "program": "dft", "known_error": "Those of linear gold(I) were 11 to 38% too small, and those of square-planar gold(III) up to 1.9 mm/s off, most of all where the measured one is near zero."}, "notes": ["Spin–orbit coupling is left out, which can move the gradients at and beside Au and Sn. In our tests it moved some heavy elements' by next to nothing, and Bi's in Bi₂Se₃ by over half."], "caution": "The crystal's structure or ground state is in some doubt; see the notes after the results.", "values": {"sites": {"Au": {"isomer_shift_mm_per_s": null, "quadrupole_splitting_mm_per_s": -3.65, "Vzz_1e21_V_per_m2": -33.9, "asymmetry": 0.29, "Vzz_axis": "towards a neighbouring Se"}}}, "structure": {"cell": {"a": 12.114, "b": 4.145, "c": 12.501}, "sites": [["Y", "4c", 0.0134, 0.25, 0.1662], ["Au", "4c", 0.3001, 0.25, 0.9032], ["Sn", "4c", 0.1825, 0.25, 0.568], ["Se", "4c", 0.1016, 0.25, 0.9486], ["Se", "4c", 0.2509, 0.25, 0.2069], ["Se", "4c", 0.4851, 0.25, 0.8246]], "relaxed_in": "r²SCAN+rVV10", "starting_structure": "a calculated one from the Open Quantum Materials Database"}, "ground_state": {"method": "r²SCAN+rVV10", "program": "dft", "energy_above_hull_meV_per_atom": 93, "magnetic_order": "none"}, "notes_on_the_results": {"notes": ["The parameters are for atoms at rest. Velocities are for the γ ray of 77.3 keV. The splitting has the sign of eQVzz, for the ground level's tabulated quadrupole moment Q of +547 mb (Stone, IAEA, INDC(NDS)-0833, 2021).", "At Au the isomer shift comes out as +1.28 mm/s.", "By Löwdin's projections in the DFT code, Au's d orbitals hold 9.66 electrons, and dxy + dx²−y² − (dxz + dyz)/2 − dz² is +0.15, with z along the axis of Vzz. These counts move charge from anions to cations, so they compare only between sites with like neighbours, and to about 0.03 electron. A positive imbalance makes Vzz more positive, but uneven p orbitals, which aren't counted, often outweigh it.", "The isomer shift is against a source in Pt, from the density at the nucleus by a straight line that is fitted to the measured shifts of 12 sites. It misses those by nearly a fifth of their range, so the shift isn't given as a value.", "The remaining notes are on the crystal's structure and ground state.", "At its size, the gap in r²SCAN+rVV10 is typically 20 to 40% too narrow, by our tests, and can be under half the real one."]}, "run_times": {"this_property": ["r²SCAN+rVV10 single point with electric field gradients (24 atoms, 81 k-points): 1.9 min on 4 vCPUs (Intel Xeon).", "r²SCAN+rVV10 single point (24 atoms, 81 k-points): 49 s on 16 vCPUs (Intel Xeon).", "Together these used 21 vCPU-minutes."]}}